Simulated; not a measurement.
{"formula": "Sr2Au3ZnSb4", "space_group": "P-4m2", "property": "plasma frequency and Fermi velocity", "method": {"name": "r²SCAN+rVV10", "program": "The DFT code and BoltzTraP2 26.3.1", "known_error": "In our tests on 28 metals, its plasma frequencies missed the measured ones by 13% in the median and were mostly too high, most of all in the magnets Fe and FeSn, at 1.7 and 2.6 times the measured."}, "notes": ["BoltzTraP2 interpolated the bands from 9744 irreducible k-points. The sums over the Fermi surface are at 300 K, without spin–orbit coupling. The plasma frequency is Drude's, unscreened. All electrons are taken to have one mean free path λ, which isn't calculated. Correlations that make electrons heavier are left out."], "structure": {"cell": {"a": 4.725, "c": 11.363}, "sites": [["Sr", "2g", 0, 0.5, 0.2439], ["Au", "1a", 0, 0, 0], ["Au", "2g", 0, 0.5, 0.6388], ["Zn", "1b", 0.5, 0.5, 0], ["Sb", "1c", 0.5, 0.5, 0.5], ["Sb", "1d", 0, 0, 0.5], ["Sb", "2g", 0, 0.5, 0.8713]], "relaxed_in": "r²SCAN+rVV10", "starting_structure": "a calculated one from the Alexandria database"}, "values": {"plasma_frequency_eV": 4.36, "rms_fermi_velocity_1e5_m_per_s": 9.33, "resistivity_times_mean_free_path_1e-16_ohm_m2": 26.4, "lowest_plasma_frequency_eV": 1.21, "highest_plasma_frequency_eV": 5.27, "resistivity_times_mean_free_path_along_best_axis_1e-16_ohm_m2": 18.3, "resistivity_times_mean_free_path_along_worst_axis_1e-16_ohm_m2": 225}, "ground_state": {"method": "r²SCAN+rVV10", "program": "dft", "energy_above_hull_meV_per_atom": 103, "magnetic_order": "none"}, "notes_on_the_results": {"notes": ["The plasma frequency is 5.27 eV in the ab plane and 1.21 along c, with a root mean square of 4.36. On their own k-mesh, these sums have 0.21 states per eV and atom at the Fermi level.", "The resistivity times λ is 18.3 × 10⁻¹⁶ Ω m² in the ab plane and 225 along c, with a harmonic mean of 26.4."]}, "run_times": {"this_property": ["r²SCAN+rVV10 single point with band energies, 21 runs (10 atoms, 196 k-points): from 13 s (bands at 216 k-points) to 1.9 min (bands at 320 k-points) on 16 vCPUs, summing to 21 min.", "BoltzTraP2, band interpolation and Boltzmann transport, 5 runs (10 atoms, 6 bands): from 6 s (40 irreducible k-points) to 15 s (1,350 irreducible k-points) on 4 vCPUs (Intel Xeon), summing to 39 s.", "BoltzTraP2, band interpolation and Boltzmann transport, 2 runs (10 atoms, 6 bands): 62 s (3,570 irreducible k-points) and 8.7 min (9,744 irreducible k-points) on 32 vCPUs.", "Together these used 11 vCPU-hours."]}}